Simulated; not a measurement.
{"formula": "C18H10Cl2", "space_group": "P-1", "property": "spin–orbit splittings at the band edges", "method": {"name": "r²SCAN with spin–orbit coupling", "program": "dft", "known_error": "In our tests on 11 semiconductors with no atom heavier than tellurium, r²SCAN's split-off energies were typically 5% under the measured ones (in Carrier and Wei, arXiv:cond-mat/0403409), while its gaps are usually too narrow, and its spin splittings have had only one test against measurement (Sakano et al., arXiv:1205.3005)."}, "notes": ["The bands, and so the gap, were made self-consistent with spin–orbit coupling, with no atom moved.", "The crystal has an inversion, which with time reversal keeps every level twofold, so no band's spins are split.", "Coordinates of k are in the reciprocal axes of the conventional cell."], "caution": "The crystal's structure or ground state is in some doubt; see the notes after the results.", "values": {"r²SCAN_gap_without_the_coupling_eV": 1.23, "r²SCAN_gap_with_the_coupling_eV": 1.23, "valence_top_at": "zone-boundary point k = (0, 0.5, 0)", "conduction_bottom_at": "Γ", "valence_spin_splitting_meV": 0, "valence_spin_splitting_coefficient_α_eV_Å": 0, "conduction_spin_splitting_meV": 0, "conduction_spin_splitting_coefficient_α_eV_Å": 0}, "structure": {"cell": {"a": 3.744, "b": 8.532, "c": 19.416, "alpha": 92.75, "beta": 91.16, "gamma": 99.72}, "sites": [["C", "2i", -0.0083, 0.4952, 0.404], ["C", "2i", 0.0286, 0.4349, 0.021], ["C", "2i", 0.0365, 0.4487, 0.5271], ["C", "2i", 0.0853, 0.3477, 0.3859], ["C", "2i", 0.0993, 0.722, 0.0034], ["C", "2i", 0.1187, 0.2908, 0.3167], ["C", "2i", 0.1302, 0.3002, 0.5094], ["C", "2i", 0.1546, 0.2481, 0.4411], ["C", "2i", 0.2114, 0.474, 0.0854], ["C", "2i", 0.2145, 0.1456, 0.3027], ["C", "2i", 0.2496, 0.0967, 0.4237], ["C", "2i", 0.2787, 0.7567, 0.0669], ["C", "2i", 0.2799, 0.0465, 0.3567], ["C", "2i", 0.337, 0.6298, 0.1102], ["C", "2i", 0.3606, 0.1742, 0.804], ["C", "2i", 0.4111, 0.9167, 0.0907], ["C", "2i", 0.4112, 0.0494, 0.847], ["C", "2i", 0.4816, 0.3295, 0.8246], ["H", "2i", 0.0594, 0.8191, 0.9718], ["H", "2i", 0.0676, 0.3648, 0.2751], ["H", "2i", 0.1875, 0.2241, 0.5498], ["H", "2i", 0.2205, 0.1451, 0.7544], ["H", "2i", 0.2416, 0.1045, 0.2497], ["H", "2i", 0.2975, 0.022, 0.4653], ["H", "2i", 0.3063, 0.927, 0.8302], ["H", "2i", 0.3555, 0.9314, 0.3443], ["H", "2i", 0.3662, 1.0117, 0.058], ["H", "2i", 0.4395, 0.424, 0.7917], ["Cl", "2i", 0.0929, 0.383, 0.6614], ["Cl", "2i", 0.2863, 0.3193, 0.1358]], "relaxed_in": "r²SCAN+rVV10", "starting_structure": "a measured one from the Crystallography Open Database"}, "ground_state": {"method": "r²SCAN+rVV10", "program": "dft", "energy_above_hull_meV_per_atom": 172, "magnetic_order": "none"}, "notes_on_the_results": {"notes": ["Without the coupling, neither edge is a threefold level that lies clear of the other bands, so no split-off energy is given.", "The remaining notes are on the crystal's structure and ground state.", "Its volume ends 6% smaller than in the measured structure from which it began. The calculation leaves out thermal and zero-point expansion.", "In our tests on crystals of molecules, so narrow a gap in r²SCAN+rVV10 was typically 25 to 40% narrower than HSE06's, which may itself be too narrow."]}, "run_times": {"this_property": ["r²SCAN single point, 2 runs (60 atoms): 9 s (18 k-points) and 11 s (72 k-points) on 16 vCPUs.", "r²SCAN single point with band energies, 2 runs (60 atoms, 18 k-points): 12 s (bands at 47 k-points) and 32 s (bands at 93 k-points) on 16 vCPUs.", "r²SCAN+SOC single point with band energies (60 atoms, 18 k-points, with a search for the band edges over many further k-points): 20 s on 16 vCPUs (AMD EPYC).", "Together these used 22 vCPU-minutes."]}}